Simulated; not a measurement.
{"formula": "Ba2HgS5", "space_group": "Pnma", "property": "relaxed structure and ground state", "method": {"name": "PBE", "program": "VASP 6.6.1", "in_general": "The crystal is relaxed with density functional theory in VASP, a plane-wave PAW code, using PBE, a GGA functional, with spin. DFT starts from a learned potential's guess (PET-MAD or PET-OMat) where that lies near the starting structure, and from the starting structure too where the guess goes far. A few collinear magnetic orders are tried wherever a moment survives, and the relaxation keeps the starting symmetry unless such an order lowers it. All this is at 0 K, for perfectly ordered crystals, without zero-point energy, spin–orbit coupling, a Hubbard U or long-range dispersion forces. VASP gives the energies, forces and stresses, and our own optimiser moves the atoms and the cell, with the stress corrected for the finite cutoff."}, "structure": {"cell": {"a": 12.242, "b": 8.802, "c": 8.502}, "sites": [["Ba", "8d", 0.1896, 0.0057, 0.1441], ["Hg", "4c", 0.4911, 0.25, 0.9885], ["S", "4c", 0.1775, 0.25, 0.4422], ["S", "4c", 0.3053, 0.25, 0.9102], ["S", "4c", 0.4732, 0.25, 0.4338], ["S", "8d", 0.0678, 0.5531, 0.8095]], "relaxed_in": "PBE", "starting_structure": "a measured one from the Crystallography Open Database", "before_relaxation": {"space_group": "Pnma", "cell": {"a": 12.19, "b": 8.677, "c": 8.371}, "sites": [["Ba", "8d", 0.1895, 0.0067, 0.1435], ["Hg", "4c", 0.491, 0.25, 0.9878], ["S", "4c", 0.177, 0.25, 0.4436], ["S", "4c", 0.3062, 0.25, 0.9091], ["S", "4c", 0.4736, 0.25, 0.4327], ["S", "8d", 0.0674, 0.5513, 0.8046]]}}, "values": {"volume_Å3_per_atom": 28.63, "density_g_per_cm3": 4.61, "formation_energy_eV_per_atom": -1.167, "band_gap_eV": 1.65, "least_direct_gap_eV": 1.65, "magnetic_order": "none"}, "measured": ["Measured at an unlisted temperature: a = 12.190 Å, b = 8.677 Å and c = 8.371 Å (Islam et al., Inorganic Chemistry, 2014; COD 4338118). The relaxed volume is 3.5% larger. In the measured cell, the relaxed fractional coordinates put every atom within 0.05 Å of its measured place."], "notes_on_the_results": {"notes": ["Relaxed Ba₂HgS₅: space group Pnma, 32 atoms in the primitive cell, 28.63 Å³ per atom, 4.61 g/cm³", "Neighbours: Ba has 9 S at 3.19 to 3.50 Å. Hg has 2 S at 2.36 and 2.37 Å (178° apart) [2 more S at 3.31 Å]. S1 has 1 Hg at 2.36 Å and 4 Ba (2 at 3.27 and 2 at 3.33 Å). S2 has 1 Hg at 2.37 Å and 4 Ba (2 at 3.19 and 2 at 3.25 Å). S3 has 2 S at 2.09 Å (112° apart) and 4 Ba (2 at 3.48 and 2 at 3.50 Å). S4 has 1 S at 2.09 Å and 3 Ba (1 at 3.20, 1 at 3.25 and 1 at 3.31 Å).", "Formation energy: −1.167 eV per atom, from bcc Ba (space group Im-3m), simple cubic Hg (space group Pm-3m, not its usual form) and orthorhombic S₈ (space group Fddd).", "Magnetism: no moments survive from a start with parallel spins.", "Band gap (PBE): 1.65 eV, direct, at a point near k = (0, 0, 0.42). Here k is in the reciprocal axes of the conventional cell."]}, "run_times": {"this_calculation": ["The learned potential PET-MAD, first guess at the structure, which DFT may not use (32 atoms): 11 s on 4 vCPUs (AMD EPYC).", "VASP, PBE single point, 2 runs (32 atoms): 2.9 min (24 k-points) and 3.4 min (8 k-points, spin-polarised, light settings) on 32 vCPUs (AMD EPYC).", "The learned potential PET-OMat, finite-difference Hessian to precondition DFT's relaxation (32 atoms): 12 s on 4 vCPUs (AMD EPYC).", "VASP, PBE relaxation (32 atoms, 8 k-points, 3 steps): 9.6 min on 32 vCPUs (Intel Xeon).", "VASP, PBE single point with band energies (32 atoms, 18 k-points, bands at 59 k-points): 10 min on 32 vCPUs (AMD EPYC).", "Together these used 14 vCPU-hours."]}}